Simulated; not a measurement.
{"formula": "Y4BiAsTe2", "space_group": "P2/m", "property": "plasma frequency and Fermi velocity", "method": {"name": "r²SCAN+rVV10", "program": "The DFT code and BoltzTraP2 26.3.1", "known_error": "In our tests on 28 metals, its plasma frequencies missed the measured ones by 13% in the median and were mostly too high, most of all in the magnets Fe and FeSn, at 1.7 and 2.6 times the measured."}, "notes": ["BoltzTraP2 interpolated the bands from 686 irreducible k-points. The sums over the Fermi surface are at 300 K, without spin–orbit coupling. The plasma frequency is Drude's, unscreened. All electrons are taken to have one mean free path λ, which isn't calculated. Correlations that make electrons heavier are left out."], "values": {"plasma_frequency_eV": 3.6, "rms_fermi_velocity_1e5_m_per_s": 5.83, "resistivity_times_mean_free_path_1e-16_ohm_m2": 23.5, "lowest_plasma_frequency_eV": 3.27, "highest_plasma_frequency_eV": 3.82, "resistivity_times_mean_free_path_along_best_axis_1e-16_ohm_m2": 20.9, "resistivity_times_mean_free_path_along_worst_axis_1e-16_ohm_m2": 28.1}, "structure": {"cell": {"a": 7.483, "b": 4.292, "c": 7.492, "beta": 109.15}, "sites": [["Y", "2m", 0.2251, 0, 0.7267], ["Y", "2n", 0.2353, 0.5, 0.2619], ["Bi", "1a", 0, 0, 0], ["As", "1f", 0, 0.5, 0.5], ["Te", "1e", 0.5, 0.5, 0], ["Te", "1g", 0.5, 0, 0.5]], "relaxed_in": "r²SCAN+rVV10", "starting_structure": "a calculated one from the Alexandria database"}, "ground_state": {"method": "r²SCAN+rVV10", "program": "dft", "energy_above_hull_meV_per_atom": 29, "magnetic_order": "none"}, "notes_on_the_results": {"notes": ["The plasma frequency is 3.82 eV along b, 3.68 at 16° from a and 3.27 at 16° from the normal to the ab plane, with a root mean square of 3.60. On their own k-mesh, these sums have 0.41 states per eV and atom at the Fermi level.", "The resistivity times λ is 20.9 × 10⁻¹⁶ Ω m² along b, 22.6 at 14° from a and 28.1 at 14° from the normal to the ab plane, with a harmonic mean of 23.5."]}, "run_times": {"this_property": ["r²SCAN+rVV10 single point with band energies, 5 runs (8 atoms, 224 k-points): from 11 s (bands at 100 k-points) to 24 s (bands at 686 k-points) on 16 vCPUs (AMD EPYC), summing to 81 s.", "BoltzTraP2, band interpolation and Boltzmann transport, 3 runs (8 atoms, 4 bands): from 4 s (100 irreducible k-points) to 4 s (686 irreducible k-points) on 4 vCPUs (AMD EPYC), summing to 12 s.", "Together these used 22 vCPU-minutes."]}}